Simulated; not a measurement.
{"formula": "Cs3RbRe2O8", "space_group": "C2/m", "property": "magnetic ground state among collinear orders", "method": {"name": "r²SCAN", "program": "dft", "known_error": "On insulators without a U in our tests, it told rightly whether a magnet has a net moment or is an antiferromagnet in 124 of 135, missed measured ordered moments by 0.4 μB on average, and gave an order to 9 of 22 that really have none. Its competing phases and elements may have used any of our builds. Put on one zero, their energies agreed within 0.13 meV per atom in nine of ten, but about one magnetic run in fifty ended in another state."}, "notes": ["The moments are spins alone, and a site's is that within a sphere whose radius is about 0.4 of its atom's shortest bond.", "A label such as O2 counts that element's sites, in the structure's order.", "The values with spin–orbit coupling rest on a further run, with no atom moved and the spins started along c. All the others leave it out."], "caution": "Some of these results are doubtful; see the notes after them.", "structure": {"cell": {"a": 11.326, "b": 6.567, "c": 8.533, "beta": 92.07}, "sites": [["Cs", "2a", 0, 0, 0], ["Cs", "4i", 0.333, 0, 0.6685], ["Rb", "2c", 0, 0, 0.5], ["Re", "4i", 0.3337, 0, 0.2096], ["O", "4i", 0.1951, 0, 0.3041], ["O", "4i", 0.3489, 0, 0.0049], ["O", "8j", 0.1041, 0.2638, 0.7251]], "relaxed_in": "r²SCAN", "starting_structure": "a calculated one from the Alexandria database"}, "values": {"magnetic_order": "antiferromagnetic", "kind_of_order_is_decided_in_this_method": true, "net_moment_μB_per_formula_unit": 0.0, "site_moments_μB": {"Re": [0.28, -0.28], "O2": [0.06, -0.06], "O3": [0.07, -0.07], "O1": [0.06, -0.06]}, "with_spin_orbit": {"sizes_of_spin_moments_μB": {"Re": 0.28}}, "without_it_on_the_same_k_points": {"sizes_of_spin_moments_μB": {"Re": 0.28}}, "list_of_orders": [{"order": "spins opposed in 1/3 of the Re–Re pairs at 5.16 Å and 2/3 at 6.26 Å", "energy_meV_per_magnetic_atom": -22}, {"order": "spins opposed in 2/3 of the Re–Re pairs at 5.16 Å and 1/3 at 6.26 Å", "energy_meV_per_magnetic_atom": -21}, {"order": "spins opposed in 2/3 of the Re–Re pairs at 5.16 Å and 2/3 at 6.26 Å", "energy_meV_per_magnetic_atom": -19.8}, {"order": "spins opposed in 1/3 of the Re–Re pairs at 5.16 Å and 1/3 at 6.26 Å", "energy_meV_per_magnetic_atom": -16.9}, {"order": "parallel spins", "energy_meV_per_magnetic_atom": 0}, {"order": "spins opposed in all of the Re–Re pairs at 5.16 Å and none at 6.26 Å", "energy_meV_per_magnetic_atom": 6.4}, {"order": "the ground state's order (spins opposed in all of the Re–Re pairs at 5.16 Å and all at 6.26 Å)", "energy_meV_per_magnetic_atom": 9.9}]}, "ground_state": {"method": "r²SCAN", "program": "dft", "energy_above_hull_meV_per_atom": 30}, "notes_on_the_results": {"notes": ["By their coarse meshes of k-points, the list's energies can be several meV off.", "The crystal's relaxation began in space group P-3m1 with 14 atoms in the primitive cell, and didn't keep that symmetry.", "Spins are opposed in all of the Re–Re pairs at 5.17 Å and in all at 5.29 Å. The spins form alternating (001) layers, 3.6 to 5.0 Å apart.", "This is the lowest state found from 11 collinear starts. The list's distances and energies, per Re, are from rougher runs with fewer k-points, on the structure to which parallel spins first relaxed. With the two compared states relaxed and with the full k-points, this state lies 4.1 meV per Re below parallel spins. The order that is lowest in the list has no final run to set against this one, so the pattern of the opposed spins is in doubt. The list leaves out further states, from +3.8 up. In the list, the states at −19.8, 0, +6.4 and +9.9 are metals.", "This order ends lower than in the list, after a relaxation that strains the crystal by up to 1.9% and shifts atoms by up to 0.19 Å.", "The starting structure's symmetry leaves electrons in a partly filled degenerate level, which this order's lower symmetry splits. Parallel spins weren't found with the same distortion, so the small difference between the two may hold more than a coupling of the spins.", "Where a spin is spread over several atoms, as here, the gap in r²SCAN was typically about half of HSE06's in our tests."]}}